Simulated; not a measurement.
{"formula": "Ba3SrRu2O9", "space_group": "C2/c", "property": "dielectric response", "method": {"name": "r²SCAN finite displacements for the vibrations and the Born charges, by forces and Berry phases, and HSE06 perturbation theory for the electronic permittivity, at 0 K, in its magnetic order", "program": "dft", "known_error": "In our tests of this method on magnetic insulators in which HSE06 gave a value, most of them with a U, the electronic permittivity was typically 5% from the measured one (12 crystals, whose mean errors reached 10%), and the static one typically 7% (15, many measured at room temperature, whose mean errors reached 21%), but no tested crystal had a moment on a 4d or 5d metal."}, "notes": ["Perturbation theory here doesn't take r²SCAN with spin, so the electronic permittivity is HSE06's, on the same structure.", "The indices and the reflectance, at normal incidence, hold well below the gap and above the vibrations, and the polarisability is by Clausius and Mossotti's relation. A single permittivity is a mean over directions, and the single index and the reflectance follow from the mean electronic permittivity. The principal indices are listed lowest first, and the birefringence is their spread.", "Tensors have x along a and y in the plane of a and b, and a Born tensor is that of the atom at its site's listed position, with a row for each direction of the field. An element's sites are numbered in the structure's order.", "The listed frequencies are harmonic, at Γ and transverse, with each degenerate set given once. Stability away from Γ wasn't calculated.", "The remaining notes are on the crystal's structure and ground state.", "r²SCAN can choose the wrong magnetic order, or give one to a crystal that really has none."], "caution": "Some of these results are doubtful; see the notes after them.", "structure": {"cell": {"a": 5.999, "b": 10.322, "c": 15.073, "beta": 92.1}, "sites": [["Ba", "4e", 0, 0.0071, 0.25], ["Ba", "8f", 0.01, 0.3346, 0.6025], ["Sr", "4a", 0, 0, 0], ["Ru", "8f", 0.0224, 0.3333, 0.1608], ["O", "4e", 0, 0.485, 0.25], ["O", "8f", 0.0492, 0.1759, 0.0995], ["O", "8f", 0.1785, 0.4057, 0.4241], ["O", "8f", 0.222, 0.2613, 0.2638], ["O", "8f", 0.2249, 0.0935, 0.8908]], "relaxed_in": "r²SCAN", "starting_structure": "a calculated one from the Materials Project"}, "values": {"static_permittivity": 23.1, "electronic_permittivity": 4.45, "ionic_permittivity": 18.7, "refractive_index": 2.11, "principal_refractive_indices": [2.076, 2.082, 2.171], "birefringence": 0.095, "reflectance_below_the_gap": 0.127, "electronic_polarisability_Å3_per_formula_unit": 29.8, "static_permittivity_tensor": [[23.6, 0, -5.8], [0, 20.5, 0], [-5.8, 0, 25.3]], "electronic_permittivity_tensor": [[4.31, 0, -0.01], [0, 4.33, 0], [-0.01, 0, 4.71]], "born_charges_e": [{"site": "Ba1", "mean": 2.6, "tensor": [[2.96, 0, 0.54], [0, 3.14, 0], [0.14, 0, 1.71]]}, {"site": "Ba2", "mean": 2.87, "tensor": [[2.93, 0, 0.12], [0.02, 2.88, -0.05], [-0.04, -0.07, 2.82]]}, {"site": "Sr", "mean": 3.53, "tensor": [[3.31, 0.02, -0.36], [0.03, 3.3, 0.15], [0.39, -0.03, 3.97]]}, {"site": "Ru", "mean": 4.47, "tensor": [[4.06, 0.01, -0.38], [0.04, 4.06, -0.02], [-0.22, -0.04, 5.28]]}, {"site": "O1", "mean": -2.17, "tensor": [[-1.33, 0, 0.24], [0, -2.79, 0], [0.24, 0, -2.39]]}, {"site": "O2", "mean": -2.37, "tensor": [[-1.58, 0.23, 0.24], [0.19, -3.27, -1.11], [0.13, -1.22, -2.27]]}, {"site": "O3", "mean": -2.37, "tensor": [[-2.36, -0.6, -0.98], [-0.62, -1.88, -0.67], [-1.2, -0.72, -2.88]]}, {"site": "O4", "mean": -2.16, "tensor": [[-2.38, 0.63, -0.09], [0.62, -1.65, 0.18], [-0.01, 0.14, -2.46]]}, {"site": "O5", "mean": -2.41, "tensor": [[-3.13, -0.83, 0.88], [-0.84, -1.96, 0.33], [0.95, 0.44, -2.14]]}], "infrared_active_frequencies_cm-1": [35, 42, 57, 66, 74, 85, 87, 92, 102, 106, 109, 120, 146, 149, 168, 171, 176, 177, 191, 193, 218, 233, 236, 256, 267, 288, 290, 306, 309, 339, 366, 368, 369, 393, 425, 459, 484, 489, 553, 628, 629, 634, 639, 695, 755], "permittivity_that_each_adds": [2.37, 0.24, 2.32, 1.3, 1.4, 0.19, 0.03, 0.18, 2.99, 0.69, 0.45, 1.46, 0.01, 0.03, 0.1, 0.07, 0.47, 0.0, 0.68, 0.57, 0.36, 0.01, 0.01, 0.0, 0.0, 0.01, 0.03, 0.0, 0.05, 0.47, 0.03, 0.09, 0.02, 0.02, 0.01, 0.27, 0.25, 0.51, 0.0, 0.0, 0.01, 0.38, 0.39, 0.21, 0.0], "other_optical_frequencies_cm-1": [34, 38, 48, 51, 67, 69, 83, 83, 91, 91, 109, 109, 117, 121, 136, 147, 160, 201, 201, 231, 241, 256, 308, 308, 312, 318, 357, 365, 373, 373, 394, 425, 458, 484, 549, 551, 631, 634, 640, 642, 771, 778], "highest_polar_longitudinal_frequency_cm-1": 765}, "ground_state": {"method": "r²SCAN", "program": "dft", "energy_above_hull_meV_per_atom": 0, "magnetic_order": "antiferromagnetic"}, "notes_on_the_results": {"notes": ["Those differ slightly, which adds to the error of any difference between the runs, and can by itself fail a check.", "Of the 18.7 that the ions add to the mean permittivity, 2.99 comes from the vibration at 102 cm⁻¹ (kinetic energy 55% Ba, 25% O and 16% Ru), 2.37 from that at 35 cm⁻¹ (38% O, 34% Ba, 16% Ru and 11% Sr) and 2.32 from that at 57 cm⁻¹ (52% O and 39% Ba). The polar vibrations' mean frequency, weighted by what each adds and taken over inverse squares, is 69 cm⁻¹.", "The lowest optical vibration's kinetic energy is 90% O, and the highest one's 94% O.", "Where the gap without exact exchange is narrow or closed, as it is here, HSE06's electronic permittivity can be far off.", "The structure's symmetry forbids piezoelectricity.", "For comparison, the crystal was relaxed again and calculated wholly in PBEsol, with a U of 3.5 eV on Ru. Its volume there is 2.0% smaller. Its gap on the k-mesh is then 1.56 eV. That gives a mean electronic permittivity of 5.45 and a static one of 25.9, with the lowest vibration at 33 cm⁻¹. That relaxation, and any run in PBEsol with phonons or Berry phases, count in this record's times, but not in its values.", "The remaining notes are on the crystal's structure and ground state.", "Without a U, the gap in r²SCAN of a compound with moments on an open d shell can be several times too narrow.", "The ground state leaves out spin–orbit coupling, which is strong on Ru, and can change or remove the moments, and with them the order and any gap."]}, "run_times": {"this_property": ["r²SCAN finite-difference Γ-point phonons with their ground state (30 atoms, 48 k-points, spin-polarised): 49 min on 16 vCPUs (Intel Xeon).", "r²SCAN single point with Berry-phase polarisation, 48 runs (30 atoms, 147 k-points, spin-polarised): 2.2 to 4.7 min each on 16 vCPUs (Intel Xeon), summing to 2.6 h.", "HSE06 single point (30 atoms, 24 k-points, spin-polarised): 3.2 min on 16 vCPUs (Intel Xeon).", "HSE06 DFPT permittivity and Born charges with their ground state (30 atoms, 24 k-points, further k-points of its own for the field's response, spin-polarised): 25 min on 32 vCPUs (Intel Xeon).", "r²SCAN finite-difference Γ-point phonons with their ground state (30 atoms, 243 k-points, spin-polarised): 7.8 h on 16 vCPUs (Intel Xeon).", "PBEsol+U single point (30 atoms, 24 k-points, spin-polarised): 41 s on 4 vCPUs (AMD EPYC).", "PBEsol+U single point (30 atoms, 96 k-points, spin-polarised): 49 s on 16 vCPUs (AMD EPYC).", "PBEsol+U relaxation (30 atoms, 24 k-points, spin-polarised, 7 steps): 28 s on 16 vCPUs (AMD EPYC).", "PBEsol+U single point with band energies, 2 runs (30 atoms, 96 k-points, spin-polarised): 48 s (bands at 31 k-points) and 72 s (bands at 51 k-points) on 16 vCPUs (AMD EPYC).", "PBEsol+U DFPT Γ-point phonons, permittivity and Born charges with their ground state (30 atoms, 45 k-points, further k-points of its own for the field's response, spin-polarised): 17 min on 16 vCPUs (Intel Xeon).", "PBEsol+U DFPT Γ-point phonons with their ground state (30 atoms, 147 k-points, spin-polarised): 85 min on 16 vCPUs (Intel Xeon).", "Together these used 221 vCPU-hours."]}}